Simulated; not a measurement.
{"formula": "UNp2HfN4", "space_group": "P2/m", "property": "relaxed structure and formation energy", "method": {"name": "r²SCAN", "program": "dft", "known_error": "On compounds of Pa to Cm in our tests, with or without rVV10, it missed over 50 measured formation enthalpies by 0.07 to 0.08 eV per atom and 147 volumes by 2.2% on average."}, "notes": ["A learned potential took the relaxation's first steps, and DFT finished it. No distortion of lower symmetry was looked for, except any that an order of spins or orbitals brings, so the crystal may be unstable against one.", "The values with spin–orbit coupling rest on a further run, with no atom moved and the spins started along c. All the others leave it out. With Pa to Cm we haven't tested the coupling's effect on the formation energy against measurement, and it can differ much between functionals and between programs.", "The hull is built from a list of measured and predicted phases of these elements, in the same method. Most of those were relaxed by a learned potential and then loosely by DFT, which in a few left the potential's cell as it was.", "In our tests the cohesive energies of 22 transition metals missed by 0.4 eV per atom on average, and a compound carries its elements' errors in proportion.", "In our tests the cohesive energies of Th to Cm missed by up to 1 eV per atom.", "The states at the Fermi level are averaged over about 0.1 eV.", "A label such as Np1 counts that element's sites, in the structure's order.", "Our list of phases has no other structure of this formula, so none was compared.", "A partly filled 5f shell has several states in r²SCAN, and a calculation can end in one that is up to 0.1 eV per atom above the lowest, with another gap and another ranking of the magnetic orders. In our tests, r²SCAN's volumes for metals with moments on uranium, plutonium or americium ran from 6% too small to 15% too large. In our tests against measurement, r²SCAN bound U₂N₃ too strongly, by 0.12 to 0.15 eV per atom, though it had UN's formation energy right.", "The moments on uranium and neptunium are the spins alone, without the orbital moment, which opposes the spin and is usually as large or larger. The real moments on uranium and neptunium, and their order, may be quite different, and in many such metals they vanish.", "Uranium and neptunium have no stable isotopes, so this crystal is radioactive.", "DFT can miss strong correlation in the 5f bands of uranium and neptunium, so the real states at the Fermi level may be quite different.", "r²SCAN can give a metal moments that are too large, or that the real one lacks, and can choose the wrong order."], "structure": {"cell": {"a": 5.894, "b": 3.366, "c": 5.91, "beta": 108.75}, "sites": [["U", "1a", 0, 0, 0], ["Np", "1f", 0, 0.5, 0.5], ["Np", "1g", 0.5, 0, 0.5], ["Hf", "1e", 0.5, 0.5, 0], ["N", "2m", 0.269, 0, 0.7795], ["N", "2n", 0.2573, 0.5, 0.2255]], "relaxed_in": "r²SCAN", "before_relaxation": {"source": "a calculated one from the Alexandria database", "space_group": "P2/m", "cell": {"a": 5.865, "b": 3.349, "c": 5.873, "beta": 108.76}, "sites": [["U", "1a", 0, 0, 0], ["Np", "1f", 0, 0.5, 0.5], ["Np", "1g", 0.5, 0, 0.5], ["Hf", "1e", 0.5, 0.5, 0], ["N", "2m", 0.2674, 0, 0.772], ["N", "2n", 0.2589, 0.5, 0.234]]}}, "values": {"formation_energy_eV_per_atom": -1.677, "energy_above_hull_meV_per_atom": 2, "cohesive_energy_eV_per_atom": 6.64, "band_gap_eV": 0.0, "states_at_fermi_level_per_eV_per_atom": 0.48, "unenhanced_sommerfeld_coefficient_mJ_per_K2_per_mol_of_atoms": 1.12, "density_g_per_cm3": 14.16, "volume_Å3_per_atom": 13.88, "magnetic_order": "antiferromagnetic", "kind_of_order_is_decided_in_this_method": true, "net_moment_μB_per_formula_unit": 0.0, "formation_energy_with_spin_orbit_eV_per_atom": -1.688, "band_gap_with_spin_orbit_eV": 0.0, "states_at_fermi_level_with_spin_orbit_per_eV_per_atom": 0.54, "dimensions_of_bonding": 3, "is_polar": false, "nearest_neighbours_Å": {"Hf–N": 2.25, "U–N": 2.35, "Np–N": 2.45}, "neighbours": {"U": "6 N (2 at 2.35 and 4 at 2.37 Å), 2 U at 3.37 Å, 4 Hf at 3.39 Å and 6 Np (4 at 3.40 and 2 at 3.44 Å) [UN₆ octahedron, angles 84 to 96°]", "Np1": "6 N (4 at 2.53 and 2 at 2.55 Å), 6 Np (2 at 3.37 and 4 at 3.39 Å), 4 U at 3.40 Å and 2 Hf at 3.44 Å [NpN₆ octahedron, angles 83 to 97°]", "Np2": "6 N (4 at 2.45 and 2 at 2.46 Å), 6 Np (2 at 3.37 and 4 at 3.39 Å), 4 Hf at 3.40 Å and 2 U at 3.44 Å [NpN₆ octahedron, angles 83 to 97°]", "Hf": "6 N (2 at 2.25 and 4 at 2.29 Å), 2 Hf at 3.37 Å, 4 U at 3.39 Å and 6 Np (4 at 3.40 and 2 at 3.44 Å) [HfN₆ octahedron, angles 85 to 95°]", "N1": "2 Hf at 2.29 Å, 1 U at 2.35 Å and 3 Np (1 at 2.46 and 2 at 2.53 Å)", "N2": "1 Hf at 2.25 Å, 2 U at 2.37 Å and 3 Np (2 at 2.45 and 1 at 2.55 Å)"}, "lowest_mixture_of_other_formulas": [{"formula": "UNp5N6", "space_group": "C2/m", "share_of_atoms": 0.5, "formation_energy_eV_per_atom": -1.564, "structure_is_from": "Alexandria"}, {"formula": "UHfN2", "space_group": "R-3m", "share_of_atoms": 0.333, "formation_energy_eV_per_atom": -1.792, "structure_is_from": "the Materials Project"}, {"formula": "NpHfN2", "space_group": "R-3m", "share_of_atoms": 0.167, "formation_energy_eV_per_atom": -1.797, "structure_is_by_analogy": true}], "energy_above_that_mixture_meV_per_atom": 2}, "notes_on_the_results": {"notes": ["Through its 6 N, U shares edges with 2 U, 6 Np and 4 Hf, and corners with 6 Np. Through its 6 N, Np1 shares edges with 4 U, 6 Np and 2 Hf, and corners with 6 Hf. Through its 6 N, Np2 shares edges with 2 U, 6 Np and 4 Hf, and corners with 6 U. Through its 6 N, Hf shares edges with 4 U, 6 Np and 2 Hf, and corners with 6 Np.", "The formation energy is relative to α-U, α-Np, hcp Hf and N₂ molecules."]}, "run_times": {"relaxation_and_ground_state": ["The learned potential PET-OMat, first guess at the structure, which DFT may not use (8 atoms): 11 s on 4 vCPUs (AMD EPYC).", "r²SCAN single point (8 atoms, 105 k-points, spin-polarised): 80 s on 4 vCPUs (Intel Xeon).", "r²SCAN single point, 28 runs (spin-polarised): from 17 s (8 atoms, 384 k-points, light settings) to 9.6 min (32 atoms, 240 k-points) on 16 vCPUs, summing to 60 min.", "r²SCAN single point (32 atoms, 120 k-points, spin-polarised, light settings): 8.1 min on 32 vCPUs (Intel Xeon).", "r²SCAN relaxation, 5 runs (spin-polarised): from 2.6 min (8 atoms, 336 k-points, 6 steps) to 32 min (32 atoms, 98 k-points, 12 steps) on 16 vCPUs (Intel Xeon), summing to 56 min.", "r²SCAN single point with band energies (16 atoms, 480 k-points, bands at 288 k-points, spin-polarised): 5.2 min on 16 vCPUs (Intel Xeon).", "r²SCAN single point with density of states (16 atoms, 108 k-points, 864-point k-mesh for the density of states, spin-polarised): 1.9 min on 16 vCPUs (Intel Xeon).", "r²SCAN+SOC single point with density of states (16 atoms, 108 k-points, 864-point k-mesh for the density of states): 54 min on 16 vCPUs (Intel Xeon).", "Together these used 52 vCPU-hours."]}}